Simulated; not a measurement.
{"formula": "SrCa3Mg8", "space_group": "R3m", "property": "surface energy and work function", "of": {"face": "(0 1 -1 2)", "terminations": ["6 Mg, with SrCa at 1.92 Å beneath it as cut", "2 Ca, with 2 Mg at 0.64 Å beneath it as cut"]}, "method": {"name": "r²SCAN on a slab", "program": "dft", "known_error": "In our r²SCAN tests, work functions were 0.2 eV too low on average and up to 0.7 (37 faces of 16 crystals), and five elements' mean surface energies within 21% of measurement; compounds' are untested."}, "notes": ["The surface stress is rough: in our test on one face of a metal, it went from 0.8 to 1.9 N/m with the mesh and the thickness.", "The cut breaks 22.0 Ca–Mg (3.62 to 3.75 Å), 8.8 Mg–Mg (3.11 to 3.15 Å), 4.4 Sr–Mg (3.68 to 3.69 Å), 1.5 Ca–Ca (3.83 Å) and 1.5 Sr–Ca (3.86 Å) bonds per nm², for the two new faces together.", "The slab's two sides differ, so its energy and stress are their means, and any pair of numbers is in the order of the terminations.", "The slab is bare and stoichiometric. A learned potential (PET-OMat) chose its cut and starting positions, from which r²SCAN relaxed it, with its middle held. A reconstruction may have been missed, and no other thickness was tried."], "values": {"mean_surface_energy_J_per_m2": 0.74, "work_function_eV": [3.78, 3.09], "mean_tensile_surface_stress_averaged_over_directions_N_per_m": 0.2, "outer_atoms_move_out_from_slab_middle_A": [{"Mg": -0.07}, {"Ca": -0.15}]}, "structure": {"cell": {"a": 6.272, "c": 30.747}, "sites": [["Sr", "3a", 0, 0, 0], ["Ca", "3a", 0, 0, 0.1258], ["Ca", "3a", 0, 0, 0.4996], ["Ca", "3a", 0, 0, 0.6236], ["Mg", "3a", 0, 0, 0.3121], ["Mg", "3a", 0, 0, 0.8124], ["Mg", "9b", 0.1663, 0.8337, 0.3968], ["Mg", "9b", 0.1674, 0.8326, 0.8946]], "relaxed_in": "r²SCAN", "starting_structure": "a calculated one from the Alexandria database", "slab": {"atoms": 24, "thickness_A": 10.2, "surface_cell": {"a": 6.27, "b": 10.87, "gamma": 90.0}}}, "ground_state": {"method": "r²SCAN", "program": "dft", "energy_above_hull_meV_per_atom": 7, "magnetic_order": "none"}, "notes_on_the_results": {"notes": ["Another cut of this face gives 0.73 J/m², as the mean of its two sides."]}, "run_times": {"this_property": ["The learned potential PET-OMat, first guess at the structure, which DFT may not use (12 atoms): 9 s on 4 vCPUs (AMD EPYC).", "The learned potential PET-OMat, screening and relaxations of candidate slabs, 3 runs (at most 112 atoms): from 40 s (1 face) to 2.6 min (12 faces) on 16 vCPUs, summing to 4.5 min.", "r²SCAN relaxation in a fixed cell, 6 runs (cell with vacuum, 4 steps): from 20 s (24 atoms, 36 k-points) to 89 s (48 atoms, 24 k-points) on 16 vCPUs (AMD EPYC), summing to 4.3 min.", "r²SCAN single point, 10 runs: from 13 s (24 atoms, 81 k-points, cell with vacuum) to 2.0 min (24 atoms, 315 k-points) on 16 vCPUs (AMD EPYC), summing to 7.8 min.", "Together these used 4.4 vCPU-hours.", "These runs were for 6 cuts of its faces together."]}}